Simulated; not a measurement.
{"series": "Added Cl atoms in amorphous InGaZnO₄", "what_changes": "the rate at which its melt was cooled, of whose effect the cells' later ageing undoes a part", "about": "These values are gathered from the members' own records, and the series may have further members that aren't given here. A pair of members is compared in the methods that have both. The methods disagree on it if two put it in opposite orders, each by more than any stated margin, and it's otherwise too close to tell if one is within that margin. Signs are counted likewise. A percentage is null where the mean size is within the margin. Agreement between methods doesn't show that they're right.", "quantities": [{"quantity": "the mean over sites of the barrier of the lowest hop found at charge −1 (Cl moves to another place), in eV", "methods_and_checks": ["Plane-wave PAW DFT in our DFT code, in periodic amorphous cells of about 72 metal atoms that a learned potential quenched and r²SCAN relaxed. r²SCAN found the structures, and the hybrids are single points there. DD-PBE0 has 1/ε∞ of exact exchange, and HISS is a double range-separated hybrid. Each site is an O that was chosen at random, apart from its cell's others. \"HSE06, relaxed\" is no single point, but has each structure converged again in HSE06. At each charge DFT relaxed starting structures about the site. Where a first round of those gave a form of the wanted sort, with an even number of electrons, a learned potential proposed more. The lowest form of that sort was taken, which needn't be the lowest in the cell. Where hops were searched, it then settled, step by step, into any lower minimum that it reaches with its charge kept, either over less than 0.2 eV or, if that minimum is no hop away, by a way no higher than its lowest hop. The film wasn't annealed about it. Only the ion Cl⁻ was searched, between the film's atoms or in the place of an O that it pushes out. The first starts lay within about 3.5 Å of the chosen O, and were followed wherever they relaxed to. A hop moves the defect by over 1.5 Å, or changes which anions are bonded to each other. It keeps its charge all the way, and in r²SCAN has a barrier back of at least 0.15 eV. Ways on which the charge leaves for a band weren't aimed at, and don't count. A move of under 2.5 Å counts only if the ion both loses a metal and gains one. Changing places with an O was hardly searched. A hop may only cross the void that it's in, and leaving that can take several times as much, so the lowest doesn't show how mobile it is. A hop's barrier is r²SCAN's highest saddle over the start, with no zero-point energy or correction for images. Where it has several, those within 0.1 eV of that one were tested too, and some lower ones, as where its prefactor is large. Its rate adds the waiting time over any of them that lengthens the wait by a quarter or more in some method. An untested one may still be the slowest. A rate is along that one way, and counts no time in any minimum but the start. A hop's end may fall further. A single hop may be undone, so these aren't the activation energies of diffusion. A hop is a site's lowest of its sort in r²SCAN, even where the defect would sooner ionise. A site has no value where none of that sort was converged, and may have none where its search suggests a lower one, so those that have one needn't be typical. Nor has it one in a method in which the hop is shallow, with a filled level at its start or a counted saddle over the conduction edge or within 0.3 eV of it. Of a site's hops that end with the same sort of bonds among anions, only the lowest counts, and none does where a lower way was left unjoined. Two sites that lead to one form and hop count once. The methods share their sites, so they can agree on a difference that is only the sites' scatter. At 14 sites of seven such defects in two compositions, r²SCAN's search was repeated with about twice the starts and paths. Two, of F and Cl in an O's place, found lower starts and hadn't ended. Of the others' 14 lowest barriers, eight stayed within 0.05 eV, and six fell, by 3 to 23%, so a lower hop is often missed. Converged again in cells four times as large, in r²SCAN at the lower cutoff, 13 barriers moved by 0.06 eV (root mean square; 4% of their mean), and one of them by about 20%. Another, which moves 26 atoms, didn't converge there. At the same structures, 94 r²SCAN barriers, none of them O₂'s, differed in VASP by 0.05 eV (root mean square; 4% of their mean), and the oxide ion's by 9%. Against the RPA at the same structures, 131 barriers of F, Cl, N₂ and the oxide ion differed by 8% in r²SCAN, 4% in HSE06, 5% in DD-PBE0 and 14% in HISS (root mean squares, over their mean of 1.3 eV). These defects' prefactors weren't tested, and nor was the harmonic approximation. We know of no measured barrier or rate that is surely this defect's, so these values are unchecked."], "members": [{"member": "cooled at 3 K/ps", "note": "Over 8 of 8 sites, with a standard error of about 0.18.", "r²SCAN": 1.18, "HSE06": 1.15, "DD-PBE0": 1.15, "HISS": 1.14, "HSE06, relaxed": 1.15}, {"member": "cooled at 10 K/ps", "note": "Over 14 of 16 sites, with a standard error of about 0.18.", "r²SCAN": 1.2, "HSE06": 1.21, "DD-PBE0": 1.22, "HISS": 1.27, "HSE06, relaxed": 1.21}, {"member": "cooled at 270 K/ps", "note": "Over 7 of 8 sites, with a standard error of about 0.20.", "r²SCAN": 0.91, "HSE06": 0.96, "DD-PBE0": 0.98, "HISS": 1.06, "HSE06, relaxed": 0.97}], "agreement": {"margin": 0.28, "all methods": {"on_each_member's_sign": {"agree": 3, "disagree": 0}, "on_each_pair's_order": {"agree": 0, "disagree": 0, "too_close_to_tell": 3}}, "HSE06 against r²SCAN": {"on_each_member's_sign": {"agree": 3, "disagree": 0}, "on_each_pair's_order": {"agree": 0, "disagree": 0, "too_close_to_tell": 3}, "mean_difference": 0.01, "mean_absolute_difference_as_percent_of_the_mean_size": 2.7, "mean_absolute_difference_in_changes_between_members_as_percent_of_their_mean_size": null}, "DD-PBE0 against r²SCAN": {"on_each_member's_sign": {"agree": 3, "disagree": 0}, "on_each_pair's_order": {"agree": 0, "disagree": 0, "too_close_to_tell": 3}, "mean_difference": 0.02, "mean_absolute_difference_as_percent_of_the_mean_size": 3.6, "mean_absolute_difference_in_changes_between_members_as_percent_of_their_mean_size": null}, "HISS against r²SCAN": {"on_each_member's_sign": {"agree": 3, "disagree": 0}, "on_each_pair's_order": {"agree": 0, "disagree": 0, "too_close_to_tell": 3}, "mean_difference": 0.06, "mean_absolute_difference_as_percent_of_the_mean_size": 7.9, "mean_absolute_difference_in_changes_between_members_as_percent_of_their_mean_size": null}, "HSE06, relaxed against r²SCAN": {"on_each_member's_sign": {"agree": 3, "disagree": 0}, "on_each_pair's_order": {"agree": 0, "disagree": 0, "too_close_to_tell": 3}, "mean_difference": 0.0133, "mean_absolute_difference_as_percent_of_the_mean_size": 3.0, "mean_absolute_difference_in_changes_between_members_as_percent_of_their_mean_size": null}}}, {"quantity": "the mean over sites of log10 of the rate per second of the lowest hop found at charge −1 (Cl moves to another place), at 400 °C", "methods_and_checks": ["Plane-wave PAW DFT in our DFT code, in periodic amorphous cells of about 72 metal atoms that a learned potential quenched and r²SCAN relaxed. r²SCAN found the structures, and the hybrids are single points there. DD-PBE0 has 1/ε∞ of exact exchange, and HISS is a double range-separated hybrid. Each site is an O that was chosen at random, apart from its cell's others. \"HSE06, relaxed\" is no single point, but has each structure converged again in HSE06. At each charge DFT relaxed starting structures about the site. Where a first round of those gave a form of the wanted sort, with an even number of electrons, a learned potential proposed more. The lowest form of that sort was taken, which needn't be the lowest in the cell. Where hops were searched, it then settled, step by step, into any lower minimum that it reaches with its charge kept, either over less than 0.2 eV or, if that minimum is no hop away, by a way no higher than its lowest hop. The film wasn't annealed about it. Only the ion Cl⁻ was searched, between the film's atoms or in the place of an O that it pushes out. The first starts lay within about 3.5 Å of the chosen O, and were followed wherever they relaxed to. A hop moves the defect by over 1.5 Å, or changes which anions are bonded to each other. It keeps its charge all the way, and in r²SCAN has a barrier back of at least 0.15 eV. Ways on which the charge leaves for a band weren't aimed at, and don't count. A move of under 2.5 Å counts only if the ion both loses a metal and gains one. Changing places with an O was hardly searched. A hop may only cross the void that it's in, and leaving that can take several times as much, so the lowest doesn't show how mobile it is. A hop's barrier is r²SCAN's highest saddle over the start, with no zero-point energy or correction for images. Where it has several, those within 0.1 eV of that one were tested too, and some lower ones, as where its prefactor is large. Its rate adds the waiting time over any of them that lengthens the wait by a quarter or more in some method. An untested one may still be the slowest. A rate is along that one way, and counts no time in any minimum but the start. A hop's end may fall further. A single hop may be undone, so these aren't the activation energies of diffusion. A hop is a site's lowest of its sort in r²SCAN, even where the defect would sooner ionise. A site has no value where none of that sort was converged, and may have none where its search suggests a lower one, so those that have one needn't be typical. Nor has it one in a method in which the hop is shallow, with a filled level at its start or a counted saddle over the conduction edge or within 0.3 eV of it. Of a site's hops that end with the same sort of bonds among anions, only the lowest counts, and none does where a lower way was left unjoined. Rates are from harmonic transition-state theory with quantum modes and no thermal expansion, times Skodje and Truhlar's tunnelling factor for a parabolic barrier. A prefactor is one saddle's rate divided by exp(−barrier/kT), so it includes the zero-point energy, which the barrier leaves out. Every method's rate has r²SCAN's prefactor, in which any other mode within 15 cm⁻¹ of zero counts as 15. Two sites that lead to one form and hop count once. The methods share their sites, so they can agree on a difference that is only the sites' scatter. At 14 sites of seven such defects in two compositions, r²SCAN's search was repeated with about twice the starts and paths. Two, of F and Cl in an O's place, found lower starts and hadn't ended. Of the others' 14 lowest barriers, eight stayed within 0.05 eV, and six fell, by 3 to 23%, so a lower hop is often missed. Converged again in cells four times as large, in r²SCAN at the lower cutoff, 13 barriers moved by 0.06 eV (root mean square; 4% of their mean), and one of them by about 20%. Another, which moves 26 atoms, didn't converge there. At the same structures, 94 r²SCAN barriers, none of them O₂'s, differed in VASP by 0.05 eV (root mean square; 4% of their mean), and the oxide ion's by 9%. Against the RPA at the same structures, 131 barriers of F, Cl, N₂ and the oxide ion differed by 8% in r²SCAN, 4% in HSE06, 5% in DD-PBE0 and 14% in HISS (root mean squares, over their mean of 1.3 eV). These defects' prefactors weren't tested, and nor was the harmonic approximation. We know of no measured barrier or rate that is surely this defect's, so these values are unchecked."], "members": [{"member": "cooled at 3 K/ps", "note": "Over 8 of 8 sites, with a standard error of about 1.33.", "r²SCAN": 3.7, "HSE06": 4.0, "DD-PBE0": 4.0, "HISS": 4.1, "HSE06, relaxed": 4.0}, {"member": "cooled at 10 K/ps", "note": "Over 14 of 16 sites, with a standard error of about 1.42.", "r²SCAN": 3.7, "HSE06": 3.6, "DD-PBE0": 3.6, "HISS": 3.2, "HSE06, relaxed": 3.6}, {"member": "cooled at 270 K/ps", "note": "Over 7 of 8 sites, with a standard error of about 1.34.", "r²SCAN": 5.8, "HSE06": 5.3, "DD-PBE0": 5.2, "HISS": 4.6, "HSE06, relaxed": 5.3}], "agreement": {"margin": 2.01, "all methods": {"on_each_member's_sign": {"agree": 3, "disagree": 0}, "on_each_pair's_order": {"agree": 0, "disagree": 0, "too_close_to_tell": 3}}, "HSE06 against r²SCAN": {"on_each_member's_sign": {"agree": 3, "disagree": 0}, "on_each_pair's_order": {"agree": 0, "disagree": 0, "too_close_to_tell": 3}, "mean_difference": -0.1, "mean_absolute_difference_as_percent_of_the_mean_size": 6.8, "mean_absolute_difference_in_changes_between_members_as_percent_of_their_mean_size": null}, "DD-PBE0 against r²SCAN": {"on_each_member's_sign": {"agree": 3, "disagree": 0}, "on_each_pair's_order": {"agree": 0, "disagree": 0, "too_close_to_tell": 3}, "mean_difference": -0.133, "mean_absolute_difference_as_percent_of_the_mean_size": 7.6, "mean_absolute_difference_in_changes_between_members_as_percent_of_their_mean_size": null}, "HISS against r²SCAN": {"on_each_member's_sign": {"agree": 3, "disagree": 0}, "on_each_pair's_order": {"agree": 0, "disagree": 0, "too_close_to_tell": 3}, "mean_difference": -0.433, "mean_absolute_difference_as_percent_of_the_mean_size": 15.9, "mean_absolute_difference_in_changes_between_members_as_percent_of_their_mean_size": null}, "HSE06, relaxed against r²SCAN": {"on_each_member's_sign": {"agree": 3, "disagree": 0}, "on_each_pair's_order": {"agree": 0, "disagree": 0, "too_close_to_tell": 3}, "mean_difference": -0.1, "mean_absolute_difference_as_percent_of_the_mean_size": 6.8, "mean_absolute_difference_in_changes_between_members_as_percent_of_their_mean_size": null}}}, {"quantity": "the mean over sites of the formation energy at charge −1, in eV", "methods_and_checks": ["Plane-wave PAW DFT in our DFT code, in periodic amorphous cells of about 72 metal atoms that a learned potential quenched and r²SCAN relaxed. r²SCAN found the structures, and the hybrids are single points there. DD-PBE0 has 1/ε∞ of exact exchange, and HISS is a double range-separated hybrid. Each site is an O that was chosen at random, apart from its cell's others. \"HSE06, relaxed\" is no single point, but has each structure converged again in HSE06. At each charge DFT relaxed starting structures about the site. Where a first round of those gave a form of the wanted sort, with an even number of electrons, a learned potential proposed more. The lowest form of that sort was taken, which needn't be the lowest in the cell. Where hops were searched, it then settled, step by step, into any lower minimum that it reaches with its charge kept, either over less than 0.2 eV or, if that minimum is no hop away, by a way no higher than its lowest hop. The film wasn't annealed about it. Only the ion Cl⁻ was searched, between the film's atoms or in the place of an O that it pushes out. The first starts lay within about 3.5 Å of the chosen O, and were followed wherever they relaxed to. A formation energy has the Fermi level at the same method's conduction edge, counts Cl from ½Cl₂ at rest, and has Kumagai and Oba's correction for a charge's images. A site that has no such form, as one that traps nothing, has no value. Two sites that lead to one form count once. The methods share their sites, so they can agree on a difference that is only the sites' scatter. At 30 sites of ten such defects in three compositions, r²SCAN's search was repeated with up to twice the starts and other random shakes. Of their 55 forms, 51 kept their energy within 0.05 eV. The other four differed by 0.3 to 0.5 eV (20 to 35% of r²SCAN's mean gap), two each way, so a search can miss a lower form. In cells four times as large, relaxed again in r²SCAN at the lower cutoff and with no new search, 55 formation energies moved by 0.13 eV, and 39 levels by 0.12 (root mean squares; both about 9% of that gap). Those of charged added O, of two holes and of two trapped electrons moved by up to 0.5. At the same structures, 16 r²SCAN levels differed in VASP by 0.04 eV, and 47 formation energies by 0.08 (root mean squares; 3 and 6% of that gap). No energy or level of this defect in an amorphous film was compared with a measurement, so those and their trends with composition are unchecked. In crystals, the enthalpies of making ZnCl₂, GaCl₃ and InCl₃ from their metals' oxides and Cl₂, with O₂ given off, were compared with measured ones, at 298 K and with r²SCAN's harmonic modes. HSE06's were 0.06 eV off for each Cl (a root mean square; 25% of these small enthalpies), within our bar of 0.2 eV, r²SCAN's 28%, DD-PBE0's 24% and HISS's 9%. HSE06's changes between metals were off by 12% of the measured changes, within our bar of 50%. None has dispersion, which would lower these open crystals, so errors may cancel there. HSE06's gap of amorphous InGaZnO₄ is 21% under measured ones, and DD-PBE0's and HISS's are 8 to 9% over."], "members": [{"member": "cooled at 3 K/ps", "note": "Over 8 of 8 sites, with a standard error of about 0.12. Hops were searched at 8 sites, which lets a form settle lower.", "r²SCAN": -0.81, "HSE06": -0.64, "DD-PBE0": -1.09, "HISS": -1.18, "HSE06, relaxed": -0.67}, {"member": "cooled at 10 K/ps", "note": "Over 15 of 16 sites, with a standard error of about 0.12. Hops were searched at 16 sites, which lets a form settle lower.", "r²SCAN": -0.85, "HSE06": -0.71, "DD-PBE0": -1.16, "HISS": -1.25, "HSE06, relaxed": -0.74}, {"member": "cooled at 270 K/ps", "note": "Over 8 of 8 sites, with a standard error of about 0.16. Hops were searched at 7 sites, which lets a form settle lower.", "r²SCAN": -1.33, "HSE06": -1.2, "DD-PBE0": -1.68, "HISS": -1.8, "HSE06, relaxed": -1.24}], "agreement": {"margin": 0.23, "all methods": {"on_each_member's_sign": {"agree": 3, "disagree": 0}, "on_each_pair's_order": {"agree": 2, "disagree": 0, "too_close_to_tell": 1}}, "HSE06 against r²SCAN": {"on_each_member's_sign": {"agree": 3, "disagree": 0}, "on_each_pair's_order": {"agree": 2, "disagree": 0, "too_close_to_tell": 1}, "mean_difference": 0.147, "mean_absolute_difference_as_percent_of_the_mean_size": 14.7, "mean_absolute_difference_in_changes_between_members_as_percent_of_their_mean_size": 7.7}, "DD-PBE0 against r²SCAN": {"on_each_member's_sign": {"agree": 3, "disagree": 0}, "on_each_pair's_order": {"agree": 2, "disagree": 0, "too_close_to_tell": 1}, "mean_difference": -0.313, "mean_absolute_difference_as_percent_of_the_mean_size": 31.4, "mean_absolute_difference_in_changes_between_members_as_percent_of_their_mean_size": 13.5}, "HISS against r²SCAN": {"on_each_member's_sign": {"agree": 3, "disagree": 0}, "on_each_pair's_order": {"agree": 2, "disagree": 0, "too_close_to_tell": 1}, "mean_difference": -0.413, "mean_absolute_difference_as_percent_of_the_mean_size": 41.5, "mean_absolute_difference_in_changes_between_members_as_percent_of_their_mean_size": 19.2}, "HSE06, relaxed against r²SCAN": {"on_each_member's_sign": {"agree": 3, "disagree": 0}, "on_each_pair's_order": {"agree": 2, "disagree": 0, "too_close_to_tell": 1}, "mean_difference": 0.113, "mean_absolute_difference_as_percent_of_the_mean_size": 11.4, "mean_absolute_difference_in_changes_between_members_as_percent_of_their_mean_size": 9.6}}}]}